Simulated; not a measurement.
{"formula": "SrIr2In2", "space_group": "I4/mmm", "property": "phonon-limited electrical resistivity", "method": {"name": "Harmonic phonons and their coupling to the electrons by linear response in r²SCAN, without spin–orbit coupling, and then the Boltzmann equation, whose result our own script scales to the converged plasma energy", "program": "dft", "known_error": "In our tests it gave 0.35 to 1.6 times the measured resistivities of 37 compounds, and typically 0.85 times."}, "notes": ["The mesh of phonons stands for a supercell 11 Å wide. The electrons' smearing of 0.4 eV, with which the phonons were calculated, can hide a weak charge-density wave. For the sums over the Fermi surface, the phonons and their coupling were interpolated onto a much denser mesh.", "The resistivity that is given without an axis is the inverse of the conductivity's mean over directions, the mean free path is a mean too, and the plasma energy a root mean square.", "Spin–orbit coupling is left out, which may matter with Ir.", "In our tests on 20 superconductors, λ in r²SCAN was typically 1.5 times the value inferred from experiment."], "caution": "Some of these results are doubtful; see the notes after them.", "structure": {"cell": {"a": 4.506, "c": 11.067}, "sites": [["Sr", "2a", 0, 0, 0], ["Ir", "4e", 0, 0, 0.3905], ["In", "4d", 0, 0.5, 0.25]], "relaxed_in": "r²SCAN", "starting_structure": "a calculated one from the Open Quantum Materials Database"}, "values": {"resistivity_300K_microohm_cm": 17, "resistivity_by_axis_300K_microohm_cm": {"a": 22, "c": 13}, "resistivity_rise_300K_percent_per_K": 0.34, "resistivity_77K_microohm_cm": 3.6, "resistivity_of_8nm_wire_along_best_of_three_axes_300K_microohm_cm": 31, "current_weighted_mean_free_path_300K_nm": 11, "drude_lifetime_300K_fs": 14, "electronic_thermal_conductivity_by_wiedemann_franz_300K_W_per_m_K": 42, "plasma_energy_eV": 4.4, "plasma_energy_by_axis_eV": {"a": 4.1, "c": 5.0}, "root_mean_square_fermi_speed_1e6_m_per_s": 0.66, "states_of_both_spins_at_fermi_level_per_eV_per_atom": 0.38, "electron_phonon_coupling_lambda": 0.3, "transport_electron_phonon_coupling": 0.29, "phonon_energy_below_which_half_of_the_transport_coupling_lies_meV": 8.7, "phonon_energy_below_which_half_of_the_resistivity_at_77K_lies_meV": 8.3}, "ground_state": {"method": "r²SCAN", "program": "dft", "energy_above_hull_meV_per_atom": 0, "magnetic_order": "none"}, "notes_on_the_results": {"notes": ["In μΩ cm, the resistivity is 1207 times the transport coupling, λ_tr, over the square of the plasma energy in eV, times 0.98 for how fully 300 K excites the phonons, and times 0.98 for the rest: the current favours the states that scatter least, and the bands change within kT of the Fermi level. The rise with temperature and the value at 77 K are by Ziman's formula, which at 77 K lay 10 to 80% above the full Boltzmann equation in our tests.", "The wire is a square one along c, the best of three directions at right angles, whose walls scatter every electron diffusely. Wires in other directions may differ: in our two tests on cubic metals, they gave up to 7% more in NiAl, and about twice as much in ReO₃.", "The mean free path isn't scaled to the converged plasma energy, and its convergence with the mesh for the Fermi surface wasn't checked. With an eighth of the points on the mesh for the Fermi surface, the resistivity comes out within 1%, and the wire's differs by under 1%. The full mesh's density of states is within 3% of the converged one. The phonons' own mesh wasn't refined. The phonons were calculated directly at none of the wavevectors that would double the primitive cell, so an instability there could be missed."]}, "run_times": {"this_property": ["r²SCAN single point, 2 runs (5 atoms): 6 s (75 k-points) and 17 s (864 k-points) on 4 vCPUs (Intel Xeon).", "r²SCAN relaxation (5 atoms, 400 k-points, 2 steps): 13 s on 4 vCPUs (Intel Xeon).", "r²SCAN DFPT electron–phonon coupling with its ground state, Boltzmann resistivity and Eliashberg equations (5 atoms, 243 k-points, 9-point q-mesh, 4,608-point fine k- and q-mesh): 1.8 h on 16 vCPUs (Intel Xeon).", "Together these used 28 vCPU-hours."]}}